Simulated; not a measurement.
{"formula": "InTi4Se8", "space_group": "R-3m", "property": "plasma frequency and Fermi velocity", "method": {"name": "r²SCAN+rVV10", "program": "The DFT code and BoltzTraP2 26.3.1", "known_error": "In our tests on 28 metals, its plasma frequencies missed the measured ones by 13% in the median and were mostly too high, most of all in the magnets Fe and FeSn, at 1.7 and 2.6 times the measured."}, "notes": ["BoltzTraP2 interpolated the bands from 208 irreducible k-points. The sums over the Fermi surface are at 300 K, without spin–orbit coupling. The plasma frequency is Drude's, unscreened. All electrons are taken to have one mean free path λ, which isn't calculated. Correlations that make electrons heavier are left out."], "structure": {"cell": {"a": 7.128, "c": 21.176}, "sites": [["In", "3a", 0, 0, 0], ["Ti", "3b", 0, 0, 0.5], ["Ti", "9d", 0.5, 0, 0.5], ["Se", "6c", 0, 0, 0.2385], ["Se", "18h", 0.166, 0.834, 0.5725]], "relaxed_in": "r²SCAN+rVV10", "starting_structure": "a calculated one from the Alexandria database"}, "values": {"plasma_frequency_eV": 1.91, "rms_fermi_velocity_1e5_m_per_s": 2.98, "resistivity_times_mean_free_path_1e-16_ohm_m2": 42.1, "lowest_plasma_frequency_eV": 0.96, "highest_plasma_frequency_eV": 2.24, "resistivity_times_mean_free_path_along_best_axis_1e-16_ohm_m2": 31.2, "resistivity_times_mean_free_path_along_worst_axis_1e-16_ohm_m2": 142}, "ground_state": {"method": "r²SCAN+rVV10", "program": "dft", "energy_above_hull_meV_per_atom": 27, "magnetic_order": "none"}, "notes_on_the_results": {"notes": ["The plasma frequency is 2.24 eV in the ab plane and 0.96 along c, with a root mean square of 1.91. On their own k-mesh, these sums have 0.37 states per eV and atom at the Fermi level.", "The resistivity times λ is 31.2 × 10⁻¹⁶ Ω m² in the ab plane and 142 along c, with a harmonic mean of 42.1."]}, "run_times": {"this_property": ["r²SCAN+rVV10 single point with band energies, 5 runs (13 atoms, 196 k-points): from 11 s (bands at 32 k-points) to 48 s (bands at 320 k-points) on 16 vCPUs (AMD EPYC), summing to 2.3 min.", "BoltzTraP2, band interpolation and Boltzmann transport, 3 runs (13 atoms, 8 bands): from 3 s (32 irreducible k-points) to 3 s (208 irreducible k-points) on 4 vCPUs (AMD EPYC), summing to 9 s.", "Together these used 38 vCPU-minutes."]}}